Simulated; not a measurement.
{"formula": "Rb2HgI2F2", "space_group": "I4/mmm", "property": "orbital make-up of the electronic states", "method": {"name": "r²SCAN+rVV10, with Löwdin's projections of the states", "program": "our DFT code", "known_error": "In our tests on 61 crystals, our DFT code and VASP agreed within 0.05 eV on a centre and 1 point on a share nine times in ten, but another choice of orbitals often changes a share by 10 to 60% of itself, and typically moves a centre by 0.1 eV, or by 0.3 for an early metal's d and 0.7 for a metal's p."}, "notes": ["Our DFT code projects the states on free atoms' orbitals, made orthogonal by Löwdin's method, and our own script averages over energy, so counts and shares are approximate.", "A shell's centre is the mean energy of the middle 80% of its filled states, over all its element's atoms, and its marks are the means around their 10% and 90% points. Its count includes its share of the bonds, so a formally empty shell has one too.", "What a shell has below the lowest energy that is counted, as in the 2s bands of N, O and F, is left out, so its count can be short.", "Energies are from the valence-band top, and states are counted down to −12 eV, or −17 for Rb 4p and Hg 5d. A shell may have gaps between its marks, so its centre is a mean and needn't be a level. Weight in a distant band can pull a mark far out, and the centre too.", "The shares of the highest filled and the lowest empty state are means over any states that are degenerate with them. Those within 0.3 eV can differ, since a flatter band nearby can outweigh that state.", "These states are calculated without spin–orbit coupling, which would split Hg 5d, I 5p and Rb 4p.", "The remaining notes are on the crystal's structure and ground state.", "The gap of a halide in r²SCAN+rVV10 is typically 25 to 35% too narrow, by our tests.", "With spin–orbit coupling a gap in r²SCAN+rVV10 is usually too narrow, so it needn't be nearer the real one than the gap without."], "caution": "Some of these results are doubtful; see the notes after them.", "values": {"filled_shells": {"Rb 4p": {"electrons_per_atom": 6.0, "centre_eV": -9.24, "lower_mark_eV": -9.7, "upper_mark_eV": -9.0}, "Hg 5d": {"electrons_per_atom": 10.0, "centre_eV": -5.22, "lower_mark_eV": -5.7, "upper_mark_eV": -3.4}, "I 5p": {"electrons_per_atom": 5.5, "centre_eV": -0.9, "lower_mark_eV": -2.6, "upper_mark_eV": -0.3}, "F 2p": {"electrons_per_atom": 5.8, "centre_eV": -2.38, "lower_mark_eV": -4.3, "upper_mark_eV": -1.3}}, "shares_within_0.3_eV_of_the_valence_band_top_percent": {"I 5p": 69, "F 2p": 19, "Hg 5d": 9, "the rest": 3}, "shares_within_0.3_eV_of_the_conduction_band_bottom_percent": {"I 5p": 34, "F 2p": 1, "Hg 5d": 1, "the rest": 63}, "shares_of_the_highest_filled_state_percent": {"I 5p": 55, "F 2p": 27, "Hg 5d": 15, "the rest": 3}, "shares_of_the_lowest_empty_state_percent": {"I 5p": 34, "Hg 5d": 2, "the rest": 65}}, "structure": {"cell": {"a": 4.913, "c": 16.689}, "sites": [["Rb", "4e", 0, 0, 0.3978], ["Hg", "2a", 0, 0, 0], ["I", "4e", 0, 0, 0.1665], ["F", "4c", 0, 0.5, 0]], "relaxed_in": "r²SCAN+rVV10", "starting_structure": "a calculated one from the Alexandria database"}, "ground_state": {"method": "r²SCAN+rVV10", "program": "our DFT code", "energy_above_hull_meV_per_atom": 0, "magnetic_order": "none"}, "notes_on_the_results": {"notes": ["The highest energy at which Rb 4p holds most of the states is −8.92 eV, and the next band begins 3.05 eV above that.", "The rest of the states lies in shells that aren't named, such as most elements' outer s, or in no orbital, as between the atoms. At the conduction-band bottom it is so large that the named shells are a poor description. Most metals' empty p shells aren't projected on, so their neighbours' counts and shares take in part of that weight."]}, "run_times": {"this_property": ["Our DFT code, r²SCAN+rVV10 single point with density of states (7 atoms, 6×6×6 k-mesh, 12×12×12 k-mesh for the density of states): 8 s on 16 vCPUs (AMD EPYC)."]}}